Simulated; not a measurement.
{"formula": "Rb3Er(PO4)2", "space_group": "P-3m1", "property": "Seebeck coefficient against doping and temperature", "of": {"carriers": "electrons"}, "method": {"name": "Boltzmann equation at a constant relaxation time, on HSE06's bands without spin–orbit coupling, as our own script fitted them to its levels and r²SCAN's", "program": "Our DFT code and BoltzTraP2 26.3.1", "known_error": "In our only tests with gaps over 1 eV in r²SCAN, on three oxides and TiCoSb, whose gaps reach 2.2 eV, it fell short of all 14 measured coefficients, typically by a third. Those tests were with spin–orbit coupling."}, "notes": ["BoltzTraP2 interpolated the bands from 54 k-points that symmetry leaves distinct, and misses further points near the edges by about 3 meV.", "Each mass is that of one parabolic band with as many electrons and the same conductivity or Seebeck coefficient.", "The values without an axis are for grains of all orientations side by side.", "While one sign of carrier conducts, the coefficient depends on how the relaxation time changes with energy, and not on its length. The second set of values has scattering in proportion to the density of states, which in doped crystals missed measurements by more, nearly always falling short, and sometimes had the wrong sign.", "The highest power factor is sought among the dopings of 10¹⁷ to 10²¹ per cm³ that give the coefficient the carriers' own sign, and leave the Fermi level within 0.5 eV of the gap.", "Doping only moves the Fermi level in the static crystal's bands, which is crude at 10²¹ per cm³. Phonon drag and polarons are left out, and whether the crystal can be so doped or so heated isn't calculated.", "The remaining notes are on the crystal's structure and ground state.", "Er is calculated as trivalent, with its 4f electrons held in the core, so their moment and levels are left out. Its PAW file is pslibrary's, regenerated with an added f projector that was set by agreement with VASP.", "The gap in r²SCAN is usually too narrow, but the 4f levels that are left out, above all Pr's and Tb's, can really lie inside a wide gap, and make the real one narrower still."], "caution": "Some of these results are doubtful; see the notes after them.", "structure": {"cell": {"a": 5.669, "c": 8.073}, "sites": [["Rb", "1a", 0, 0, 0], ["Rb", "2d", "1/3", "2/3", 0.2485], ["Er", "1b", 0, 0, 0.5], ["P", "2d", "1/3", "2/3", 0.7241], ["O", "2d", "1/3", "2/3", 0.9116], ["O", "6i", 0.1848, 0.8152, 0.6577]], "relaxed_in": "r²SCAN", "starting_structure": "a calculated one from the Open Quantum Materials Database"}, "values": {"net_doping_per_cm3": [1e+18, 1e+19, 1e+20, 1e+21], "seebeck_coefficient_microvolt_per_K": {"300 K": [-392, -202, -62, null], "600 K": [-482, -287, -116, null], "900 K": [-535, -339, -157, null]}, "seebeck_coefficient_with_scattering_by_density_of_states_microvolt_per_K": {"300 K": [-344, -161, -39, null], "600 K": [-433, -240, -80, null], "900 K": [-485, -290, -114, null]}, "seebeck_coefficient_by_axis_microvolt_per_K": {"a": {"300 K": [-392, -202, -63, null], "600 K": [-482, -287, -116, null], "900 K": [-536, -339, -158, null]}, "c": {"300 K": [-392, -202, -61, null], "600 K": [-481, -285, -115, null], "900 K": [-534, -337, -156, null]}}, "conductivity_over_relaxation_time_1e18_per_ohm_m_s": {"300 K": [0.061, 0.61, 5.8, null], "600 K": [0.06, 0.59, 5.7, null], "900 K": [0.058, 0.58, 5.6, null]}, "conductivity_over_relaxation_time_by_axis_1e18_per_ohm_m_s": {"a": {"300 K": [0.062, 0.62, 5.9, null], "600 K": [0.06, 0.6, 5.8, null], "900 K": [0.059, 0.59, 5.7, null]}, "c": {"300 K": [0.06, 0.59, 5.6, null], "600 K": [0.058, 0.58, 5.5, null], "900 K": [0.056, 0.56, 5.4, null]}}, "fermi_level_above_the_conduction_band_bottom_eV": {"300 K": [-0.05, 0.02, 0.17, null], "600 K": [-0.16, -0.03, 0.15, null], "900 K": [-0.29, -0.1, 0.13, null]}, "conductivity_mass_in_electron_masses": {"300 K": [0.46, 0.46, 0.48, null], "600 K": [0.47, 0.47, 0.49, null], "900 K": [0.49, 0.49, 0.5, null]}, "seebeck_mass_in_electron_masses": {"300 K": [0.45, 0.45, 0.46, null], "600 K": [0.46, 0.46, 0.46, null], "900 K": [0.46, 0.46, 0.47, null]}, "highest_power_factor_over_relaxation_time_1e10_W_per_m_K2_s": {"300 K": 2.8, "600 K": 7.8, "900 K": 14}, "doping_at_that_power_factor_per_cm3": {"300 K": 3e+19, "600 K": 8e+19, "900 K": 1e+20}, "seebeck_coefficient_at_that_power_factor_microvolt_per_K": {"300 K": -131, "600 K": -132, "900 K": -134}, "gap_of_these_bands_eV": 6.55}, "ground_state": {"method": "r²SCAN", "program": "our DFT code", "energy_above_hull_meV_per_atom": 0, "magnetic_order_without_4f_moments": "none"}, "notes_on_the_results": {"notes": ["The bands are r²SCAN's, corrected by a fit to HSE06's own levels at 55 k-points. Near the edges the fit misses a point that is left out of it by about 1 meV, on average.", "The bands have a gap of 6.55 eV, against a gap of 5.58 eV in r²SCAN. The 4f electrons of Er are held in the core. That leaves out their moments, which would scatter the carriers, and their levels, which may lie in the gap and trap them.", "Within 0.3 eV of their bottom, the conduction bands have minima at Γ (one valley).", "These bands leave out spin–orbit coupling, which our DFT code can't give with the PAW files that we made to hold 4f in the core. It would change the coefficient wherever it splits or moves a band's edge. In VASP's r²SCAN, the bands have a gap of 5.56 eV with it, and a gap of 5.57 eV without.", "A null Seebeck coefficient at one doping is where the Fermi level would lie over 0.5 eV beyond the gap, which wasn't calculated."]}, "run_times": {"this_property": ["Our DFT code, r²SCAN single point with band energies, 4 runs (14 atoms, 48 k-points): from 8 s (bands at 7 k-points) to 29 s (bands at 56 k-points) on 4 vCPUs (Intel Xeon), summing to 62 s.", "Gaussian-process model of a hybrid's correction to the bands, 3 runs: 1 to 2 s each on 4 vCPUs (AMD EPYC), summing to 5 s.", "Our DFT code, HSE06 single point with band energies, 2 runs (14 atoms, 36 k-points, light settings): 2.2 min (bands at 28 k-points) and 4.4 min (bands at 20 k-points) on 16 vCPUs.", "BoltzTraP2, band interpolation and Boltzmann transport (14 atoms, 8 bands, 54 irreducible k-points): 4 s on 4 vCPUs (AMD EPYC).", "BoltzTraP2, band interpolation and search for valleys (14 atoms, 8 bands, 54 irreducible k-points): 2 s on 4 vCPUs (AMD EPYC).", "Together these used 1.8 vCPU-hours."]}}